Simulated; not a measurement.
{"formula": "Cd(C2H6OS)2(SCN)2", "space_group": "P-1", "property": "dielectric response", "method": {"name": "r²SCAN perturbation theory for the field, and r²SCAN+rVV10 finite displacements for the vibrations, at 0 K", "program": "dft"}, "notes": ["Harmonic stretches of bonds to H lie several per cent above the real ones.", "Any group that turns in the real crystal, and would add to the static permittivity, is held here in one orientation.", "The indices and the reflectance, at normal incidence, hold well below the gap and above the vibrations, and the polarisability is by Clausius and Mossotti's relation. A single permittivity is a mean over directions, and the single index and the reflectance follow from the mean electronic permittivity. The principal indices are listed lowest first, and the birefringence is their spread.", "Tensors have x along a and y in the plane of a and b, and a Born tensor is that of the atom at its site's listed position, with a row for each direction of the field. An element's sites are numbered in the structure's order.", "The listed frequencies are harmonic, at Γ and transverse, with each degenerate set given once. Stability away from Γ wasn't calculated.", "The remaining notes are on the crystal's structure and ground state.", "The gap in r²SCAN+rVV10 is typically 20 to 30% too narrow, by our tests."], "caution": "Some of these results are doubtful; see the notes after them.", "structure": {"cell": {"a": 5.837, "b": 7.786, "c": 8.081, "alpha": 112.37, "beta": 103.79, "gamma": 95.83}, "sites": [["N", "2i", 0.2532, 0.8104, 0.897], ["H", "2i", 0.0358, 0.7978, 0.5293], ["H", "2i", 0.1573, 0.435, 0.5891], ["H", "2i", 0.1198, 0.6043, 0.3608], ["H", "2i", 0.3203, 0.0752, 0.5406], ["H", "2i", 0.5257, 0.3003, 0.6869], ["H", "2i", 0.51, 0.1205, 0.772], ["Cd", "1a", 0, 0, 0], ["C", "2i", 0.0281, 0.332, 0.6006], ["C", "2i", 0.4078, 0.1806, 0.6843], ["C", "2i", 0.4116, 0.7742, 0.8327], ["O", "2i", -0.0069, 0.8984, 0.2345], ["S", "2i", 0.181, 0.2736, 0.7857], ["S", "2i", 0.3739, 0.284, 0.2615]], "relaxed_in": "r²SCAN+rVV10", "starting_structure": "a measured one from the Crystallography Open Database"}, "values": {"static_permittivity": 4.45, "electronic_permittivity": 2.85, "ionic_permittivity": 1.6, "refractive_index": 1.69, "principal_refractive_indices": [1.609, 1.632, 1.819], "birefringence": 0.21, "reflectance_below_the_gap": 0.066, "electronic_polarisability_Å3_per_formula_unit": 29.4, "static_permittivity_tensor": [[5.45, 0.25, -0.15], [0.25, 3.98, 0.14], [-0.15, 0.14, 3.93]], "electronic_permittivity_tensor": [[3.25, 0, -0.19], [0, 2.65, -0.03], [-0.19, -0.03, 2.66]], "born_charges_e": [{"site": "N", "mean": -1.28, "tensor": [[-2.39, 0.29, 0.67], [0.19, -0.63, -0.11], [0.56, -0.15, -0.82]]}, {"site": "H1", "mean": 0.08, "tensor": [[0.1, 0.02, -0.01], [0.03, 0.04, 0.07], [-0.05, 0.03, 0.09]]}, {"site": "H2", "mean": 0.08, "tensor": [[0.07, -0.03, 0], [-0.02, 0.06, 0.12], [0, 0.08, 0.11]]}, {"site": "H3", "mean": 0.09, "tensor": [[0.04, 0.03, 0], [0.04, 0.13, 0.05], [0, 0.03, 0.09]]}, {"site": "H4", "mean": 0.08, "tensor": [[0.06, 0.05, 0.05], [0.02, 0.11, -0.01], [0.01, -0.05, 0.09]]}, {"site": "H5", "mean": 0.09, "tensor": [[0.03, -0.04, 0.01], [-0.07, 0.09, 0], [0.03, 0.01, 0.14]]}, {"site": "H6", "mean": 0.11, "tensor": [[0.07, 0.02, 0.03], [0.03, 0.1, 0], [0.01, 0.01, 0.16]]}, {"site": "Cd", "mean": 2.68, "tensor": [[3.35, 0.13, 0], [0.21, 2.36, -0.24], [-0.26, -0.07, 2.33]]}, {"site": "C1", "mean": -0.21, "tensor": [[-0.11, -0.04, -0.06], [-0.05, -0.2, 0.21], [0.04, -0.01, -0.3]]}, {"site": "C2", "mean": -0.23, "tensor": [[-0.29, 0.05, 0.16], [-0.04, -0.21, 0.05], [0.02, 0.07, -0.21]]}, {"site": "C3", "mean": 0.8, "tensor": [[2.24, -0.15, -1.09], [-0.19, -0.08, 0.08], [-0.79, 0.03, 0.23]]}, {"site": "O", "mean": -1.32, "tensor": [[-1.18, -0.69, -0.16], [-0.65, -1.83, -0.03], [0.3, 0.53, -0.95]]}, {"site": "S1", "mean": 1.2, "tensor": [[1.19, 0.48, 0.08], [0.55, 1.61, -0.12], [-0.25, -0.42, 0.79]]}, {"site": "S2", "mean": -0.82, "tensor": [[-1.51, -0.04, 0.33], [0.04, -0.37, -0.19], [0.24, -0.13, -0.57]]}], "infrared_active_frequencies_cm-1": [46, 72, 81, 97, 103, 111, 130, 144, 183, 189, 218, 254, 281, 316, 335, 413, 470, 479, 678, 704, 817, 910, 949, 969, 1007, 1046, 1309, 1323, 1425, 1440, 1441, 1447, 2133, 3023, 3027, 3126, 3135, 3143, 3153], "permittivity_that_each_adds": [0.1, 0.02, 0.04, 0.03, 0.19, 0.31, 0.19, 0.31, 0.04, 0.03, 0.15, 0.02, 0.0, 0.01, 0.01, 0.02, 0.0, 0.0, 0.0, 0.0, 0.0, 0.0, 0.0, 0.02, 0.03, 0.0, 0.0, 0.0, 0.0, 0.0, 0.0, 0.0, 0.02, 0.0, 0.0, 0.0, 0.0, 0.0, 0.0], "other_optical_frequencies_cm-1": [40, 61, 70, 96, 100, 112, 120, 148, 155, 167, 210, 236, 293, 317, 338, 415, 469, 488, 681, 709, 818, 909, 951, 972, 1006, 1048, 1311, 1334, 1424, 1427, 1442, 1454, 2132, 3022, 3027, 3127, 3137, 3144, 3154], "highest_polar_longitudinal_frequency_cm-1": 3153}, "ground_state": {"method": "r²SCAN+rVV10", "program": "dft", "energy_above_hull_meV_per_atom": 238, "magnetic_order": "none"}, "notes_on_the_results": {"notes": ["Of the 1.60 that the ions add to the mean permittivity, 0.31 comes from the vibration at 111 cm⁻¹ (kinetic energy 23% N, 21% C, 19% Cd, 16% O and 11% S), 0.31 from that at 144 cm⁻¹ (26% C, 21% S, 21% N and 13% H) and 0.19 from that at 130 cm⁻¹ (28% C, 26% Cd, 16% N and 13% O). The lowest vibration that adds 0.1 or more is at 46 cm⁻¹ (33% C, 33% S, 15% Cd and 13% H), and adds 0.10. The polar vibrations' mean frequency, weighted by what each adds and taken over inverse squares, is 108 cm⁻¹.", "The lowest optical vibration's kinetic energy is 40% S, 32% C and 11% H, and the highest one's 90% H.", "The lowest vibration at Γ, at 40 cm⁻¹, is too near zero to tell whether the crystal would distort.", "The structure's symmetry forbids piezoelectricity.", "The remaining notes are on the crystal's structure and ground state.", "Its volume ends 6% smaller than in the measured structure from which it began. The calculation leaves out thermal and zero-point expansion."], "on_the_method": {"known_error": "In our tests against measurements, in r²SCAN, electronic permittivities of main-group and closed-shell compounds were typically 4% too high (65 crystals), and static ones under 20 were 4% off (85, mostly measured at room temperature), but no tested crystal was molecular or hydrogen-bonded."}}, "run_times": {"this_property": ["r²SCAN+rVV10 finite-difference Γ-point phonons with their ground state (27 atoms, 36 k-points): 5.2 min on 16 vCPUs (AMD EPYC).", "r²SCAN DFPT permittivity and Born charges with their ground state (27 atoms, 36 k-points, further k-points of its own for the field's response): 19 s on 16 vCPUs (AMD EPYC).", "Together these used 89 vCPU-minutes."]}}